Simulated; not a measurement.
{"formula": "ZrCr2", "space_group": "Cmcm", "property": "Bader charges", "method": {"name": "r²SCAN, with Bader's analysis of the density", "program": "our DFT code", "known_error": "In our tests on over 100 crystals, our DFT code's and VASP's mean charges of an element differed by 0.01 e in the median, and by about 0.3 e at most, in perchlorates, where our DFT code's match a calculation with all the electrons."}, "notes": ["A Bader charge is not an oxidation state: in a salt it's usually smaller, and in an alloy it also counts how the atoms share the space.", "Our own script averages the atoms' charges, and gives any maximum of the density on a bond between two like atoms of a non-metal or metalloid to those atoms.", "Electrons between the atoms, as in an electride, count as an atom's unless the density has a maximum there.", "The remaining notes are on the crystal's structure and ground state.", "A real form can lie above another if it is made at high pressure or temperature. DFT can also misrank two forms, as r²SCAN puts rutile above anatase, and hcp Co above bcc.", "r²SCAN puts the magnetic metals Cr, Fe and Co too low in energy beside many of their compounds, so one that has been made can seem unstable, most of all where that element is among its competing phases.", "r²SCAN can give a metal moments that are too large, or that the real one lacks, and can choose the wrong order.", "r²SCAN's large moments on Cr made several metals' volumes over 5% too large in our tests."], "caution": "The crystal's structure or ground state is in some doubt; see the notes after the results.", "values": {"mean_charges_e": {"Zr": 1.12, "Cr": -0.56}, "mean_basin_volumes_Å3": {"Zr": 16.2, "Cr": 16.9}}, "structure": {"cell": {"a": 5.4, "b": 8.618, "c": 8.578}, "sites": [["Zr", "8f", 0, 0.3322, 0.0627], ["Cr", "4a", 0, 0, 0], ["Cr", "4c", 0, 0.8193, 0.25], ["Cr", "8g", 0.2493, 0.077, 0.25]], "relaxed_in": "r²SCAN", "starting_structure": "a measured one from the Crystallography Open Database"}, "ground_state": {"method": "r²SCAN", "program": "our DFT code", "energy_above_hull_meV_per_atom": 135, "magnetic_order": "ferrimagnetic"}, "notes_on_the_results": {"notes": ["The remaining notes are on the crystal's structure and ground state.", "Its volume ends 7% larger than in the measured structure from which it began, which is beyond the usual error.", "The crystal's relaxation began in space group P6_3/mmc with 12 atoms in the primitive cell, and didn't keep that symmetry.", "Another structure of this formula, one from the Materials Project in space group I4_1/amd, lies 16 meV per atom below the crystal.", "A non-collinear magnetic order, of which none was calculated, is likely to be lower."]}, "run_times": {"this_property": ["Our DFT code, r²SCAN single point with Bader charges (12 atoms, 600 k-points, spin-polarised): 57 s on 16 vCPUs (AMD EPYC)."]}}